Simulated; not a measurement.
{"formula": "Ag2ZnGa3", "space_group": "C2/m", "property": "Bader charges", "method": {"name": "r²SCAN, with Bader's analysis of the density", "program": "our DFT code", "known_error": "In our tests on over 100 crystals, our DFT code's and VASP's mean charges of an element differed by 0.01 e in the median, and by about 0.3 e at most, in perchlorates, where our DFT code's match a calculation with all the electrons."}, "notes": ["Sites are numbered by element in the order of the structure's list, and are given only where an element's atoms differ by 0.05 e or more.", "A Bader charge is not an oxidation state: in a salt it's usually smaller, and in an alloy it also counts how the atoms share the space.", "Our own script averages the atoms' charges, and gives any maximum of the density on a bond between two like atoms of a non-metal or metalloid to those atoms.", "Electrons between the atoms, as in an electride, count as an atom's unless the density has a maximum there."], "structure": {"cell": {"a": 5.212, "b": 8.938, "c": 8.799, "beta": 101.57}, "sites": [["Ag", "2a", 0, 0, 0], ["Ag", "2d", 0, 0.5, 0.5], ["Ag", "4g", 0, 0.3347, 0], ["Zn", "4h", 0, 0.1665, 0.5], ["Ga", "4i", 0.2445, 0, 0.7456], ["Ga", "8j", 0.2503, 0.1689, 0.2539]], "relaxed_in": "r²SCAN", "starting_structure": "a calculated one from the Alexandria database"}, "values": {"mean_charges_e": {"Ag": -0.19, "Zn": 0.11, "Ga": 0.09}, "charges_of_unlike_sites_e": {"Ag1": -0.16, "Ag2": -0.29, "Ag3": -0.16}, "mean_basin_volumes_Å3": {"Ag": 18.1, "Zn": 15.0, "Ga": 16.4}}, "ground_state": {"method": "r²SCAN", "program": "our DFT code", "energy_above_hull_meV_per_atom": 78, "magnetic_order": "none"}, "run_times": {"this_property": ["Our DFT code, r²SCAN single point with Bader charges (12 atoms, 480 k-points): 22 s on 16 vCPUs (AMD EPYC)."]}}